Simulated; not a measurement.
{"subject": "a clean grain boundary", "material": "Mo (bcc)", "boundary": "Σ9 (110)/(-7-78)[1-10] asymmetric tilt boundary", "method": "Plane-wave PAW DFT in our DFT code, at 0 K, without vibrations or spin–orbit coupling. The cell is a periodic bicrystal of 110 atoms, with two equivalent boundaries about 14 Å apart. r²SCAN relaxed its atoms (to 0.01 eV/Å, from a shaken start in place of the program's test for saddles) and its third vector, with the other two held at r²SCAN's bulk lattice. The boundary's energy is the bicrystal's excess over the perfect crystal, on the same k-points in the plane. The work of separation is the energy to part one boundary into two faces in the same repeat, so it has no plastic work and no larger reconstruction. The faces are as the cut leaves them, and may keep part of the boundary. r²SCAN relaxed the faces on a coarser mesh, and their energy is on the bicrystal's. The values in PBEsol and RPBE are single points on r²SCAN's structures, scaled evenly to each method's own bulk volume. The bicrystal's mesh has 56 k-points, a Gaussian smearing of 0.15 eV is extrapolated to none, and the smooth cutoff's middle is 450 eV in r²SCAN, 450 eV in PBEsol and 450 eV in RPBE. The search for lower electronic states was on for these energies.", "search": "Potentials only proposed the structures. 723 trials, many with annealing, varied the grains' slide and the boundary's number of atoms, in repeats of up to 2 coincidence cells. Most ran on the learned potential NEP89, and the learned potential PET-MAD ranked the best. The first two searches, which were independent, ended on the same energy. r²SCAN relaxed 4 candidates, and this is the lowest that ended soundly, or the simplest within 0.003 J/m² plus 0.7% of it. The cut is the weakest that the potential found among 99 flat and wavy ones.", "lab_check": "This sort missed its lab check, of clean boundaries in metals. The median of three of our higher-energy boundaries stood for a polycrystal. The energies were measured hot, and ours are at 0 K. Works of separation are unchecked.", "our_tests": "These are of samples from all our crystals. Of 62 boundaries searched again, about three times as long and from other seeds, 4 fell by 3 to 5% in energy and no other by over 1%. In 30, grains 1.7 times as thick changed the energy by 1.3% on average (at most 6.5%), and the excess volume by 0.03 Å (10% of its mean). Relaxing 13 again, with no symmetry and the program's own tolerances and test for saddles, left 12 within 0.5%, while one grain of the other transformed. On six, VASP's r²SCAN was within 3% of our DFT code's in the work of separation, and in the energy within 4%, or 0.003 J/m² for a twin of 0.02.", "geometry": {"disorientation_deg": 38.9, "lower_grain's_directions": {"x": "[1-10]", "y": "[00-1]"}, "r²SCAN_lattice_constants_A": [3.151, 3.151, 3.151], "in_series": ["the misorientation of the (114) twin, on other planes through [1-10], at 70.5° (the plane's inclination to (114))"]}, "boundary_energy_J_m2": {"r²SCAN": 2.262, "PBEsol": 2.215, "RPBE": 2.028}, "work_of_separation_J_m2": {"r²SCAN": 4.0, "PBEsol": 4.27, "RPBE": 3.43}, "agreement": "The methods agree on the sign of the boundary's energy, and span 10% of r²SCAN's value. The methods agree on the sign of the work of separation, and span 21% of r²SCAN's value.", "r²SCAN_form": {"about": "A bond joins atoms within 3.8 Å. An atom is disturbed if its nearest shells, of twelve or more atoms, lie, as a root mean square, over a tenth of the shortest bond from their places in either grain. A hole's radius is the distance from its middle to the nearest nucleus. Counts are for one boundary.", "excess_volume_A3_per_A2": 0.27, "repeat_in_coincidence_cells": 1, "repeat's_area_A2": 63.2, "the_boundary's_plane_is": "no mirror or glide plane", "disturbed_atoms_per_nm2": 31.7, "net_bonds_missing_per_nm2": 12.7, "bonds_cut_in_separation_per_nm2": 50.7, "shortest_distances_A": {"bicrystal": {"Mo–Mo": 2.4}, "bulk": {"Mo–Mo": 2.73}}, "roomiest_hole's_radius_A": {"bicrystal": 2.15, "bulk": 1.76}}, "r²SCAN_sites": {"about": "The 12 most disturbed of the boundary's unlike sites, and then the bulk's.", "columns": ["element", "height_over_the_boundary_A", "in_each_repeat", "bonds", "shortest_bond_A", "mean_bond_A", "voronoi_volume_A3", "bader_charge_e"], "rows": [["Mo", 0.42, 1, 11, 2.44, 2.76, 14.9, -0.22], ["Mo", 0.55, 1, 11, 2.44, 2.8, 15.9, -0.15], ["Mo", -1.62, 1, 12, 2.4, 2.88, 15.2, -0.22], ["Mo", 1.02, 1, 14, 2.69, 2.97, 16.7, -0.02], ["Mo", -1.22, 1, 14, 2.69, 2.99, 17.2, 0.0], ["Mo", 0.94, 1, 12, 2.58, 2.88, 16.3, -0.1], ["Mo", 0.77, 1, 13, 2.4, 3.0, 17.1, -0.01], ["Mo", 1.3, 1, 14, 2.64, 3.0, 16.3, -0.1], ["Mo", -1.61, 1, 12, 2.44, 2.84, 15.4, -0.12], ["Mo", -1.09, 1, 15, 2.69, 3.12, 18.9, 0.13], ["Mo", -1.24, 1, 16, 2.72, 3.11, 18.2, 0.12], ["Mo", -1.5, 1, 12, 2.58, 2.84, 15.5, -0.12], ["Mo", "bulk", null, 14, 2.73, 2.91, 15.6, 0.0]]}, "r²SCAN_other_forms": [{"repeat_in_coincidence_cells": 2, "boundary_energy_J_m2": 2.279, "excess_volume_A3_per_A2": 0.25}, {"repeat_in_coincidence_cells": 1, "boundary_energy_J_m2": 2.29, "excess_volume_A3_per_A2": 0.28}], "r²SCAN_structure": {"about": "The relaxed bicrystal, in Cartesian Å. One boundary lies at z = 13.89, and the other at about 0.", "cell": [[4.456, 0.0, 0.0], [2.228, 14.178, 0.0], [0.0, -1.322, 27.779]], "atoms": ["Mo 2.23 11.74 1.01", "Mo 4.46 10.23 1.14", "Mo 4.46 7.10 1.16", "Mo 2.23 5.55 1.32", "Mo 4.46 0.80 1.38", "Mo 4.46 13.38 1.41", "Mo 2.23 2.46 1.42", "Mo 4.46 3.91 1.53", "Mo 2.23 8.67 1.54", "Mo 4.46 11.80 3.46", "Mo 2.23 10.27 3.50", "Mo 2.23 13.38 3.53", "Mo 4.46 8.65 3.55", "Mo 2.23 7.07 3.58", "Mo 4.46 5.54 3.59", "Mo 2.23 0.78 3.59", "Mo 2.23 3.94 3.63", "Mo 4.46 2.35 3.63", "Mo 2.23 11.82 5.73", "Mo 4.46 10.25 5.73", "Mo 4.46 13.39 5.78", "Mo 2.23 8.67 5.78", "Mo 4.46 7.10 5.79", "Mo 4.46 0.79 5.81", "Mo 2.23 5.52 5.81", "Mo 2.23 2.36 5.84", "Mo 4.46 3.94 5.85", "Mo 2.23 10.24 7.96", "Mo 4.46 11.82 7.97", "Mo 4.46 8.66 8.00", "Mo 2.23 13.39 8.00", "Mo 2.23 7.08 8.02", "Mo 4.46 5.51 8.03", "Mo 2.23 0.79 8.03", "Mo 4.46 2.36 8.08", "Mo 2.23 3.93 8.08", "Mo 2.23 11.83 10.18", "Mo 4.46 10.24 10.18", "Mo 4.46 13.39 10.21", "Mo 2.23 8.64 10.21", "Mo 4.46 7.11 10.23", "Mo 2.23 5.53 10.25", "Mo 4.46 0.80 10.28", "Mo 4.46 3.91 10.31", "Mo 2.23 2.38 10.35", "Mo 4.46 5.51 12.27", "Mo 2.23 10.27 12.28", "Mo 4.46 11.71 12.38", "Mo 2.23 0.80 12.39", "Mo 2.23 13.38 12.43", "Mo 4.46 8.63 12.49", "Mo 2.23 7.08 12.65", "Mo 2.23 3.95 12.67", "Mo 4.46 2.44 12.80", "Mo 4.46 13.21 14.31", "Mo 2.23 9.14 14.44", "Mo 4.46 5.34 14.66", "Mo 2.23 1.65 14.83", "Mo 2.23 11.83 14.91", "Mo 4.46 7.94 15.18", "Mo 2.23 4.16 15.44", "Mo 4.46 0.37 15.66", "Mo 4.46 10.62 15.92", "Mo 2.23 6.74 16.20", "Mo 4.46 2.90 16.42", "Mo 4.46 13.25 16.79", "Mo 2.23 9.40 16.99", "Mo 4.46 5.55 17.22", "Mo 2.23 1.73 17.45", "Mo 2.23 12.04 17.68", "Mo 4.46 8.16 17.94", "Mo 2.23 4.32 18.20", "Mo 4.46 0.49 18.44", "Mo 4.46 10.80 18.69", "Mo 2.23 6.95 18.95", "Mo 4.46 3.10 19.19", "Mo 2.23 -0.75 19.42", "Mo 2.23 9.58 19.65", "Mo 4.46 5.72 19.92", "Mo 2.23 1.88 20.18", "Mo 2.23 12.20 20.42", "Mo 4.46 8.35 20.67", "Mo 2.23 4.51 20.91", "Mo 4.46 0.65 21.16", "Mo 4.46 10.98 21.40", "Mo 2.23 7.14 21.66", "Mo 4.46 3.28 21.94", "Mo 2.23 -0.57 22.16", "Mo 2.23 9.76 22.39", "Mo 4.46 5.91 22.64", "Mo 2.23 2.06 22.90", "Mo 2.23 12.36 23.14", "Mo 4.46 8.54 23.39", "Mo 2.23 4.69 23.65", "Mo 4.46 0.82 23.91", "Mo 4.46 11.12 24.14", "Mo 2.23 7.31 24.37", "Mo 4.46 3.46 24.60", "Mo 2.23 -0.40 24.79", "Mo 2.23 9.95 25.17", "Mo 4.46 6.12 25.39", "Mo 2.23 2.24 25.66", "Mo 2.23 12.49 25.92", "Mo 4.46 8.70 26.15", "Mo 2.23 4.92 26.40", "Mo 4.46 1.03 26.68", "Mo 4.46 11.21 26.76", "Mo 2.23 7.52 26.92", "Mo 4.46 3.71 27.15", "Mo 2.23 -0.35 27.27"]}, "run_times": ["search for the boundary's low forms, on the learned potential NEP89 (in LAMMPS) and the learned potential PET-MAD, 2 runs: 451 to 546 s each on 16 vCPUs (AMD EPYC).", "r²SCAN relaxation of the bulk, in our DFT code (1 atoms): 12 s on 16 vCPUs (AMD EPYC).", "r²SCAN relaxation of one form of the boundary, with single points of it and of the perfect crystal, in our DFT code, 3 runs (110 to 119 atoms): 530 to 1,286 s each on 16 vCPUs (AMD EPYC).", "r²SCAN relaxation of one form of the boundary, with single points of it and of the perfect crystal, in our DFT code (230 atoms): 1,421 s on 32 vCPUs (Intel Xeon).", "r²SCAN single points of the bicrystal and the perfect crystal, in our DFT code, 3 runs (110 to 230 atoms): 1,352 to 4,112 s each on 32 vCPUs (AMD EPYC, Intel Xeon).", "search for the weakest cut, on the learned potential PET-MAD (110 atoms): 114 s on 16 vCPUs (AMD EPYC).", "r²SCAN relaxation and single point of the cleaved cell, in our DFT code (110 atoms): 1,881 s on 32 vCPUs (Intel Xeon).", "PBEsol relaxation of the bulk, in our DFT code (1 atoms): 13 s on 16 vCPUs (AMD EPYC).", "PBEsol single points of the bicrystal and the perfect crystal, in our DFT code (110 atoms): 1,338 s on 16 vCPUs (AMD EPYC).", "PBEsol single point of the cleaved cell, in our DFT code (110 atoms): 750 s on 32 vCPUs (Intel Xeon).", "RPBE relaxation of the bulk, in our DFT code (1 atoms): 13 s on 16 vCPUs (AMD EPYC).", "RPBE single points of the bicrystal and the perfect crystal, in our DFT code (110 atoms): 1,181 s on 16 vCPUs (AMD EPYC).", "RPBE single point of the cleaved cell, in our DFT code (110 atoms): 886 s on 32 vCPUs (AMD EPYC).", "r²SCAN single points of the bicrystal and the perfect crystal, in our DFT code, in which at least one calculation stopped for want of memory: 2,678 s on 32 vCPUs (AMD EPYC)."]}